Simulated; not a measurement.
{"formula": "Nd2Rh2In", "space_group": "P4/mbm", "property": "optical response and colour of a metal", "method": {"name": "r²SCAN", "program": "our DFT code", "known_error": "In our tests on 21 metals, its reflectance near 633 nm missed the measured one by 4 percentage points in the median, but by 19 to 28 in copper, TiN and AuAl₂, and in an earlier test by 38 in VN."}, "notes": ["The spectrum is that of independent particles, without local fields or spin–orbit coupling. The free electrons' damping isn't calculated, but taken as 0.1 eV. The transitions between bands are smeared by 0.1 eV, and their lifetimes, which would smooth peaks and dips, are left out.", "A reflectance is a flat surface's at normal incidence, and the colour is that of its mirror reflection in daylight. They and ε are means over polarisations. The film is free-standing and has that mean ε, and the sunlight is AM1.5G. The sphere is far smaller than the wavelength, and a value for a range is a mean over photon energy. The dip is the lowest clear local minimum from 390 to 750 nm, and its place is only rough.", "The 4f electrons of Nd are held in the core, so every transition from or to them is missing.", "The lowest plasmon is taken as the first energy at which ε₁ rises through zero with an ε₂ under 2, or under 5 if that zero is sharp. The strongest peak of energy loss can lie far higher. Over 8 eV ε₁ often grazes zero, so the plasmon can be many eV wide, and another zero could have counted. Its energy hasn't been tested against measurement.", "The remaining notes are on the crystal's structure and ground state.", "A real form can lie above another if it is made at high pressure or temperature. DFT can also misrank two forms, as r²SCAN puts rutile above anatase, and hcp Co above bcc.", "Nd is calculated as trivalent, with its 4f electrons held in the core, so their moment and levels are left out. Its PAW file is pslibrary's, regenerated with an added f projector that was set by agreement with VASP."], "caution": "The crystal's structure or ground state is in some doubt; see the notes after the results.", "structure": {"cell": {"a": 7.533, "c": 3.979}, "sites": [["Nd", "4g", 0.1733, 0.6733, 0], ["Rh", "4h", 0.3702, 0.8702, 0.5], ["In", "2b", 0, 0, 0.5]], "relaxed_in": "r²SCAN", "starting_structure": "a calculated one from the Materials Project"}, "values": {"unscreened_plasma_energy_of_free_electrons_eV": 3.18, "least_unscreened_plasma_energy_over_polarisations_eV": 2.63, "polarisation_of_plasmon_and_onset": "along c", "lowest_plasmon_eV": 12.64, "interband_onset_eV": null, "reflectance_percent": {"450 nm": 53, "550 nm": 58, "633 nm": 59, "650 nm": 60}, "permittivity_at_633_nm": {"ε1": -4.7, "ε2": 20}, "dip_in_reflectance": {"wavelength_nm": 440, "reflectance_percent": 52}, "interband_ε2": {"0.5 eV": 103, "0.75 eV": 59, "1 eV": 41, "1.25 eV": 33, "1.5 eV": 34, "2 eV": 20, "3 eV": 16, "5 eV": 6.5}, "plasmonic_quality_−ε1/ε2_at_633_nm": 0.24, "colour_CIELAB": {"L*": 80, "a*": -2, "b*": 4, "C*": 4}, "sunlight_absorbed_by_an_opaque_piece_percent": 38, "daylight_through_a_10_nm_film_percent": 22, "width_of_hyperbolic_range_eV": 0.0, "absorption_of_a_small_sphere_in_water_um2_per_um3": {"400 to 700 nm": 15, "700 to 1350 nm": 4.2}, "mean_interband_ε2_from_800_to_2500_nm": 50}, "ground_state": {"method": "r²SCAN", "program": "our DFT code", "energy_above_hull_meV_per_atom": 25, "magnetic_order_without_4f_moments": "none"}, "notes_on_the_results": {"notes": ["The free electrons' plasma energy is 3.18 eV (2.6 across c and 4.1 along c). The plasmon is given for light polarised along c, where the crystal conducts best. That polarisation's ε₁ first rises through zero at 0.85 eV, but with an ε₂ of 30 that is too damped to count as a plasmon. The lowest zero that is sharp, or has little loss, is the plasmon at 12.64 eV.", "For light polarised along c, the ε₂ of the transitions between bands is already over 1 at 0.3 eV, the lowest energy that is looked at, so no onset is given. A clear window, in which it stays under 1 just above the plasmon, is looked for only where the plasmon lies under 5 eV.", "The absorption of a small sphere of it in water has no strong, clear peak between 0.5 and 5 eV, but rises to 77 μm² per μm³ by 5 eV. The sphere's plasmon needs ε₁ near −3.5 and a small ε₂.", "From 0.86 eV to 1.55 eV, ε₁ is negative for one polarisation and positive for another, and that is the widest of several such stretches. But to count as hyperbolic it has to be larger in size than ε₂ in both, and no such range is 0.05 eV wide. Within that stretch it comes nearest at 1.00 eV, where ε is −18 + 45i across c and 8.8 + 36i along c.", "The remaining notes are on the crystal's structure and ground state.", "The crystal lies 25 meV per atom above another structure of this formula, one from Alexandria in space group Immm."]}, "run_times": {"this_property": ["Our DFT code, r²SCAN single point with independent-particle optics (10 atoms, 252 k-points, 104 empty bands): 39 min on 4 vCPUs (AMD EPYC)."]}}